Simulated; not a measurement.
{"formula": "Ca4SbAs2", "space_group": "I-42d", "property": "relaxed structure and formation energy", "method": {"name": "r²SCAN+rVV10", "program": "dft"}, "notes": ["A learned potential took the relaxation's first steps, and DFT finished it. No distortion of lower symmetry was looked for, except any that an order of spins or orbitals brings, so the crystal may be unstable against one.", "The values with spin–orbit coupling rest on a further run, with no atom moved. All the others leave it out.", "The hull is built from a list of measured and predicted phases of these elements, in the same method. Most of those were relaxed by a learned potential and then loosely by DFT, which in a few left the potential's cell as it was.", "The states at the Fermi level are averaged over about 0.1 eV.", "The formation energy is relative to fcc Ca, rhombohedral Sb and grey As.", "Our list of phases has no other structure of this formula, so none was compared."], "structure": {"cell": {"a": 9.116, "c": 8.986}, "sites": [["Ca", "16e", 0.0734, 0.1732, 0.3113], ["Sb", "4a", 0, 0, 0], ["As", "8d", 0.3726, 0.25, 0.125]], "relaxed_in": "r²SCAN+rVV10", "before_relaxation": {"source": "a calculated one from the Alexandria database", "space_group": "I-42d", "cell": {"a": 9.202, "c": 9.059}, "sites": [["Ca", "16e", 0.0727, 0.1738, 0.3118], ["Sb", "4a", 0, 0, 0], ["As", "8d", 0.3725, 0.25, 0.125]]}}, "values": {"formation_energy_eV_per_atom": -1.269, "energy_above_hull_meV_per_atom": 57, "cohesive_energy_eV_per_atom": 3.81, "band_gap_eV": 0.0, "states_at_fermi_level_per_eV_per_atom": 0.7, "unenhanced_sommerfeld_coefficient_mJ_per_K2_per_mol_of_atoms": 1.66, "density_g_per_cm3": 3.84, "volume_Å3_per_atom": 26.67, "magnetic_order": "none", "formation_energy_with_spin_orbit_eV_per_atom": -1.273, "band_gap_with_spin_orbit_eV": 0.0, "states_at_fermi_level_with_spin_orbit_per_eV_per_atom": 0.66, "dimensions_of_bonding": 3, "is_polar": false, "nearest_neighbours_Å": {"Ca–As": 2.95, "Ca–Sb": 3.1}, "neighbours": {"Ca": "4 As at 2.95 to 3.28 Å and 2 Sb at 3.10 and 3.28 Å [CaAs₄, with angles of 82 to 159°]", "Sb": "8 Ca (4 at 3.10 and 4 at 3.28 Å)", "As": "8 Ca at 2.95 to 3.28 Å"}, "shortest_distances_of_other_pairs_Å": {"Ca–Ca": 3.42}, "lowest_mixture_of_other_formulas": [{"formula": "Ca4As3", "space_group": "Pbam", "share_of_atoms": 0.667, "formation_energy_eV_per_atom": -1.383, "structure_is_from": "the Materials Project"}, {"formula": "Ca4Sb3", "space_group": "Pbam", "share_of_atoms": 0.333, "formation_energy_eV_per_atom": -1.21, "structure_is_by_analogy": true}], "energy_above_that_mixture_meV_per_atom": 57}, "notes_on_the_results": {"notes": ["Through its 4 As, Ca shares a face with 1 Ca, edges with 5 Ca, and corners with 15 Ca (Ca–As–Ca 67 to 164°). That count leaves out Sb.", "No lower state came from starting with parallel or opposed spins."], "on_the_method": {"known_error": "On compounds with a large volume per atom in our tests, it missed measured formation enthalpies by 0.06 eV per atom and volumes by 1.7% on average. Its competing phases and elements may have used any of our builds. Put on one zero, their energies agreed within 0.13 meV per atom in nine of ten, but about one magnetic run in fifty ended in another state."}}, "run_times": {"relaxation_and_ground_state": ["The learned potential PET-MAD, first guess at the structure, which DFT may not use (14 atoms): 10 s on 4 vCPUs (AMD EPYC).", "r²SCAN+rVV10 single point, 3 runs (14 atoms): from 20 s (5×5×5 k-mesh, light settings) to 26 s (3×3×3 k-mesh, spin-polarised) on 4 vCPUs (Intel Xeon), summing to 66 s.", "r²SCAN+rVV10 single point, 5 runs: from 7 s (14 atoms, 5×5×5 k-mesh, spin-polarised, light settings) to 38 s (28 atoms, 64 k-points, spin-polarised, light settings) on 16 vCPUs (AMD EPYC), summing to 80 s.", "r²SCAN+rVV10 relaxation (14 atoms, 5×5×5 k-mesh, 5 steps): 8 s on 16 vCPUs (AMD EPYC).", "r²SCAN+rVV10 single point with band energies (14 atoms, 5×5×5 k-mesh, bands at 71 k-points): 20 s on 16 vCPUs (AMD EPYC).", "r²SCAN+rVV10 single point with density of states (14 atoms, 4×4×4 k-mesh, 8×8×8 k-mesh for the density of states): 14 s on 16 vCPUs (AMD EPYC).", "r²SCAN+rVV10+SOC single point with density of states (14 atoms, 4×4×4 k-mesh, 8×8×8 k-mesh for the density of states): 54 s on 16 vCPUs (AMD EPYC).", "Together these used 52 vCPU-minutes."]}}